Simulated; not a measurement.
{"fragment": "N", "formula": "N", "covered_by": "F*, 8 in the cell, or 7.9 a nm²", "face": "Ru(0001)", "about": "Part of a network of reactions for the thermal atomic layer deposition of Ru on itself. The slab was cut from the crystal at rev-vdW-DF2's lattice (a = 2.711, c = 4.276 Å), and is 6.4 Å thick, with its lowest 50% of atoms held. In rev-vdW-DF2's tests of this slab with Cl, CO and an adatom, a finer k-mesh than the energies' moved an energy of adsorption by up to 0.01 eV (0.5%), a wider cell (where the site was the same) by 0.01 eV (0.6%), and more held layers by 0.07 eV (3.3%), where the percentages are of those energies' mean size.", "method": "Plane-wave PAW DFT in our DFT code. rev-vdW-DF2 made the structures and vibrations, from starts that learned potentials proposed, and r²SCAN+rVV10, optB88-vdW and RPBE are single points on those structures. optB88-vdW is close kin to rev-vdW-DF2, so their agreement shows little. RPBE has no dispersion, so it binds large fragments too weakly, to the slab and to each other. A star marks what is adsorbed. Energies are electronic, with no zero-point energy unless they say so. PET-MAD ran with D3 dispersion. The slab is Ru64, with its lowest 32 atoms held, in a cell of 1.02 nm² by 22.5 Å, with a dipole correction. Its k-mesh is 2×2 shifted for structures and 3×3 shifted for energies, which are extrapolated from a Gaussian smearing of 0.2 eV. Each energy had a search for lower electronic states. rev-vdW-DF2's also tested for a magnet, and the other methods have spin only where it found one. In a bond or a structure the slab's atoms are marked (s) and the layer's (l), and z is from the slab's highest atom under the layer alone. Atoms count as bonded within 1.22 times the sum of their covalent radii plus 0.1 Å, and hollows of different stacking aren't told apart. Wavenumbers are with the slab held still, so by the reduced mass the stretch of a bond to one of its atoms is too low, by up to about half where that atom is much the lighter. The layer is held still too, so the stretch of a heavy atom's bond to one of its light atoms can be several times too low. The layer's copies are spectators, and whatever the equation names is added to them. Every structure has that same count, which stay whole on the slab but are arranged anew, and its energy is taken against the layer alone, as its own search arranged it, which needn't be the lowest way. What is added can squeeze the spectators into the rest of a small cell, which can cost more than on a wide face at this coverage. Only a metal atom that is added, bare or in a complex, may bond to spectators, and not if one of its ligands is their like. Any other bond to one counts as another species, and so as another step. Whether such a layer would form, or last at a process's temperature, isn't tested here.", "the_layer_alone_in_rev-vdW-DF2": {"copies_by_their_bonds": {"F to 1 Ru": 4, "F to 3 Ru": 4}}, "known_errors": ["Against 9 binding energies of H, O and small molecules on Ru, Rh and Ir, derived from measurements, the mean absolute error was 0.33 eV (29% of the mean size) in rev-vdW-DF2, 0.49 (43%) in r²SCAN+rVV10, 0.33 (29%) in optB88-vdW and 0.29 (25%) in RPBE. In rev-vdW-DF2, all of them were too strong. RPBE's error is mostly that of NH₃ and two alkanes, which it binds too weakly or not at all. In rev-vdW-DF2, 7 differences between them of over 0.2 eV (0.61 on average) were 25% off, and 100% had the right sign. So rev-vdW-DF2 missed our pass mark (0.2 eV and 25%, with differences under 50% off and 85% right in sign). Trends between faces are barely tested. No measured case had a halogen, a precursor or a large ligand, or was on Mo or a compound.", "That check is of clean faces. Among spectators only two values were checked, water's binding among O on Ru and CO's barrier to burning among O on Rh (with 0.44 of a layer, against the measured 0.5), and the mean absolute error was 0.18 eV (20% of the mean size) in rev-vdW-DF2, 0.33 (37%) in r²SCAN+rVV10, 0.18 (21%) in optB88-vdW and 0.27 (30%) in RPBE. These are too few for a pass.", "A lower arrangement may exist. A fragment that is no step's reactant has seldom had such a start.", "Of 161 random states and tops on covered faces, a search twice as long from another seed found one lower by over 0.1 eV for 29 (18%), by 1.12 eV at most, and only a higher one for 25. It found one for 1 of the 2 that had none.", "In 14 random cases with no spin in the narrower cells, VASP's r²SCAN+rVV10 gave the saddles' heights over their two ends within 0.008 eV of this program's on average (1.0% of their mean size), and 0.04 eV at worst."], "search": "The learned potential PET-MAD relaxed 56 starts, and then 32 changes to the lowest. Another learned potential relaxed the lowest again. DFT relaxed 5 of the proposed structures.", "reaction": "NH3(g) → N* + 1.5 H2(g)", "its_energy_eV": {"covered": {"rev-vdW-DF2": 0.13, "r²SCAN+rVV10": 0.16, "optB88-vdW": 0.12, "RPBE": 0.6, "range": "0.48 eV, 190% of their mean size (0.04 eV without RPBE)", "signs": "agree"}, "clean": {"rev-vdW-DF2": -0.37, "r²SCAN+rVV10": -0.38, "optB88-vdW": -0.38, "RPBE": 0.05}}, "rise_from_the_clean_face_eV": {"rev-vdW-DF2": 0.5, "r²SCAN+rVV10": 0.54, "optB88-vdW": 0.5, "RPBE": 0.55, "range": "0.05 eV, 10% of their mean size (0.04 eV without RPBE)", "signs": "agree"}, "in_rev-vdW-DF2": {"bonded": "N to 3 Ru", "bonded_on_the_clean_face": "N to 3 Ru", "bonds_to_the_slab_Å": {"N1–Ru(s)": [1.91, 1.92, 1.92]}, "bader_charge_e": -0.77, "work_function_eV": {"the_layer_alone": 7.07, "with_it": 7.18}, "wavenumbers_cm-1": "493 497 564", "to_the_nearest_spectators_Å": ["N1–F(l) 3.29", "N1–F(l) 3.32", "N1–F(l) 3.32"], "structure_Å": "N1 0.00 0.00 1.02; Ru(s) -1.42 -0.82 0.03; Ru(s) 0.00 1.64 0.03; Ru(s) 1.42 -0.82 0.03; F(l) 2.80 -1.62 1.63; F(l) -0.01 3.26 1.63; F(l) -2.83 -1.62 1.63"}, "run_times": ["a search for a fragment's layers with the learned potential PET-MAD (88 atoms): 1,569 s on 16 vCPUs (AMD EPYC).", "anneals by molecular dynamics, and relaxations with a learned potential, and not DFT (72 atoms): 135 s on one shared H100.", "relaxations with a learned potential, and not DFT, 2 runs (72 to 73 atoms): 1 to 2 s each on one shared H100.", "rev-vdW-DF2 relaxation of a slab in our DFT code, 9 runs (72 to 73 atoms): 37 to 201 s each on 16 vCPUs (AMD EPYC, Intel Xeon).", "rev-vdW-DF2 single point on a slab in our DFT code, with a search for lower electronic states, 3 runs (72 to 73 atoms): 18 to 228 s each on 16 vCPUs (AMD EPYC).", "a search for a fragment's poses with the learned potential PET-MAD (65 atoms): 30 s on 16 vCPUs (AMD EPYC).", "a search for a fragment's poses among spectators with the learned potential PET-MAD (73 atoms): 206 s on 16 vCPUs (Intel Xeon).", "r²SCAN+rVV10 single point on a slab in our DFT code, with a search for lower electronic states, 2 runs (72 to 73 atoms): 95 to 306 s each on 16 vCPUs (AMD EPYC, Intel Xeon).", "optB88-vdW single point on a slab in our DFT code, with a search for lower electronic states, 2 runs (72 to 73 atoms): 36 to 51 s each on 16 vCPUs (AMD EPYC).", "RPBE single point on a slab in our DFT code, with a search for lower electronic states, 2 runs (72 to 73 atoms): 47 to 55 s each on 16 vCPUs (AMD EPYC, Intel Xeon).", "rev-vdW-DF2 force constants of an adsorbate by finite differences in our DFT code (73 atoms): 170 s on 16 vCPUs (Intel Xeon)."]}